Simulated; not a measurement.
{"material": "amorphous Sc₀.₉Zn₀.₁O₁.₄₅ on GaN", "family": "amorphous insulators on GaN and silicon carbide", "design": {"channel": "GaN", "host": "Sc", "guest": "Zn", "share": 0.1, "nitrogen": 0}, "what": "one cell of amorphous Sc₀.₉Zn₀.₁O₁.₄₅", "formula": "Sc40Zn4O64", "method": "Quenched from the melt with the learned potential PET-MAD, which also gave the vibrations, and relaxed with its cell in r²SCAN (our DFT code). The gap with vibrations is from one snapshot, so its difference from the gap at rest is noisy. A gap is at Γ. It passes over one filled level for every 20 anions, and up to as many empty ones that are spread over fewer than ten atoms. Our DFT code is version 0.2.0, and VASP is version 6.6.1, in our patched build r10. PET-MAD gives forces in two ways, as the gradient of its energy and by a quicker direct prediction, which needn't agree with it. This cell was quenched with the gradient, and the glasses in the method's own check against measurements with the direct forces. The optical permittivity is from r²SCAN in VASP.", "check_against_measurements": {"summary": "Barriers for holes were compared with 18 photoemission values from three groups, mostly of simple oxides on GaN. A change of insulator within one group's values was 0.63 eV off, against 1.03 eV for predicting no change, but among the metal oxides alone it was hardly better than predicting no change. Barriers for electrons failed the same check (1.6 eV off, no better than no change), and oxynitrides, the interface's own dipole and the other properties are unchecked.", "properties": {"barrier for holes": {"bar": "missed, with an error in a change of 0.63 eV, where 0.5 was allowed and predicting no change gives 1.03", "least_change_taken_as_resolved": "0.65 eV"}}, "failed": {"barrier for electrons": "an error in a change of 1.63 eV, against a bar of 0.50 and 1.60 for predicting no change"}}, "known_limit": "Against 12 measured cases on GaN and SiC, ten of this method's conduction edges were within about 0.8 eV, as often high as low. MgO's was about 3 eV too low, and that of an oxide of Al and Ti 1.5 eV too high. So a change in the barrier for electrons between insulators was no better than predicting none.", "caveats": ["By our own rule, a cell is partly crystallised if its cations' strongest Bragg peak is over half a perfect crystal's. Glassy ones have 0.15 to 0.4 of it, and some lie between.", "The hybrid's gaps of these glasses can miss those of real films by about 2 eV either way. Silica's is 9.9 eV against a measured 8.9 (Afanas'ev and Stesmans, 2000), and MgO's barriers on GaN are 2.3 eV for holes and 0.1 for electrons, against a measured 1.2 and 2.8 (Supardan and colleagues, 2019)."], "quench_ps": 14.1, "partly_crystallised": false, "density_g_cm3": 3.852, "optical_permittivity_zz": 4.238, "gap_ev": {"r2scan": 4.296, "hse06": 5.44, "dielectric_dependent_pbe0": 6.055, "dielectric_dependent_pbe0_with_vibrations": 5.78}, "cations": {"Sc": {"anions_around": 5.875, "median_bond_angstrom": 2.1}, "Zn": {"anions_around": 4.25, "median_bond_angstrom": 1.995}}, "largest_force_left_ev_angstrom": 0.043, "structure_from_learned_potential": {"lattice_angstrom": [[11.039, 0.0, 0.0], [0.0, 11.039, 0.0], [0.0, 0.0, 11.039]], "sites_fractional": [["O", 0.5922, 0.8998, 0.4116], ["O", 0.2563, 0.3302, 0.5531], ["O", 0.872, 0.1177, 0.8559], ["Zn", 0.8904, 0.6812, 0.0043], ["O", 0.6826, 0.8982, 0.9137], ["O", 0.1708, 0.5706, 0.5192], ["Sc", 0.2459, 0.7181, 0.43], ["Sc", 0.5201, 0.5985, 0.6735], ["Sc", 0.8359, 0.773, 0.6013], ["O", 0.8352, 0.6047, 0.8504], ["Sc", 0.1587, 0.1336, 0.0319], ["O", 0.4387, 0.6814, 0.0656], ["O", 0.2772, 0.2629, 0.9971], ["Sc", 0.1424, 0.1909, 0.4673], ["Sc", 0.1149, 0.8293, 0.9662], ["O", 0.7339, 0.9287, 0.6765], ["Sc", 0.9052, 0.7832, 0.2991], ["Sc", 0.1712, 0.9293, 0.2668], ["O", 0.1718, 0.0067, 0.8987], ["O", 0.5327, 0.9033, 0.1193], ["Sc", 0.3484, 0.1969, 0.2604], ["Sc", 0.312, 0.9223, 0.7595], ["Sc", 0.597, 0.7561, 0.0125], ["O", 0.4579, 0.9633, 0.8534], ["O", 0.4044, 0.3841, 0.3036], ["O", 0.0653, 0.6611, 0.0012], ["Sc", 0.1532, 0.673, 0.6849], ["O", 0.3005, 0.6058, 0.2954], ["O", 0.0935, 0.754, 0.3383], ["O", 0.5324, 0.0915, 0.5587], ["Sc", 0.7126, 0.4899, 0.9196], ["O", 0.3355, 0.8613, 0.3442], ["O", 0.6131, 0.5902, 0.2874], ["O", 0.9124, 0.6436, 0.1885], ["Sc", 0.6348, 0.0039, 0.2491], ["O", 0.5961, 0.4691, 0.7817], ["Sc", 0.0175, 0.3422, 0.2446], ["O", 0.7766, 0.8912, 0.2218], ["O", 0.4661, 0.2779, 0.7309], ["Sc", 0.7893, 0.2988, 0.4335], ["O", 0.1829, 0.2851, 0.3113], ["O", 0.8187, 0.3594, 0.8107], ["O", 0.5157, 0.4137, 0.0556], ["Sc", 0.6984, 0.0365, 0.5324], ["Sc", 0.4274, 0.9575, 0.4777], ["Sc", 0.9073, 0.2713, 0.9748], ["Sc", 0.6268, 0.2691, 0.122], ["O", 0.9312, 0.3962, 0.582], ["O", 0.7473, 0.1113, 0.3711], ["O", 0.193, 0.8251, 0.5867], ["Sc", 0.6417, 0.3117, 0.6988], ["O", 0.0282, 0.3856, 0.0677], ["Sc", 0.4352, 0.3198, 0.9144], ["Sc", 0.6236, 0.7107, 0.4309], ["O", 0.2435, 0.0695, 0.1741], ["O", 0.2337, 0.7674, 0.8395], ["O", 0.6714, 0.351, 0.2854], ["Zn", 0.3827, 0.8221, 0.1674], ["O", 0.5107, 0.1439, 0.2035], ["O", 0.3371, 0.611, 0.697], ["O", 0.775, 0.3787, 0.0617], ["O", 0.9647, 0.6411, 0.6197], ["Sc", 0.1266, 0.6306, 0.1729], ["Sc", 0.0556, 0.9448, 0.5794], ["O", 0.2737, 0.0776, 0.6691], ["O", 0.6418, 0.3788, 0.5321], ["O", 0.3266, 0.4532, 0.8561], ["O", 0.9293, 0.871, 0.9741], ["O", 0.8919, 0.9171, 0.4803], ["Sc", 0.5682, 0.0337, 0.9824], ["O", 0.9664, 0.2213, 0.3862], ["Sc", 0.9749, 0.5375, 0.4612], ["Sc", 0.5782, 0.8583, 0.7484], ["O", 0.7695, 0.1912, 0.6078], ["O", 0.9672, 0.8625, 0.7153], ["Sc", 0.3504, 0.6323, 0.8972], ["O", 0.6565, 0.7158, 0.6211], ["O", 0.9799, 0.1514, 0.0977], ["O", 0.0411, 0.1257, 0.6256], ["Zn", 0.1463, 0.1371, 0.7754], ["Sc", 0.8708, 0.9948, 0.0927], ["O", 0.1038, 0.0214, 0.4162], ["O", 0.4929, 0.5937, 0.4915], ["Sc", 0.5529, 0.4469, 0.3897], ["O", 0.3327, 0.1233, 0.4255], ["Sc", 0.2469, 0.4475, 0.3897], ["O", 0.8743, 0.4366, 0.3377], ["O", 0.9943, 0.9432, 0.2205], ["O", 0.5768, 0.2075, 0.9436], ["O", 0.8153, 0.6852, 0.4312], ["O", 0.7182, 0.0952, 0.1018], ["Sc", 0.8466, 0.9462, 0.8241], ["Sc", 0.3876, 0.1966, 0.597], ["Sc", 0.9149, 0.231, 0.7054], ["Sc", 0.7641, 0.5164, 0.2061], ["O", 0.2097, 0.813, 0.1218], ["Sc", 0.9236, 0.0492, 0.3543], ["O", 0.7101, 0.6248, 0.051], ["Zn", 0.2626, 0.446, 0.6849], ["O", 0.0894, 0.4966, 0.3088], ["O", 0.1093, 0.5127, 0.7814], ["O", 0.0625, 0.2696, 0.8529], ["Sc", 0.1629, 0.4173, 0.9457], ["Sc", 0.9335, 0.5042, 0.739], ["O", 0.2546, 0.53, 0.0663], ["Sc", 0.4083, 0.526, 0.1602], ["O", 0.521, 0.7046, 0.8423], ["O", 0.4353, 0.8629, 0.6316]]}, "structure_after_r2scan": {"lattice_angstrom": [[11.078, -0.044, -0.031], [-0.044, 11.073, 0.043], [-0.031, 0.043, 10.839]], "sites_fractional": [["O", 0.5923, 0.9032, 0.4094], ["O", 0.2547, 0.3286, 0.5523], ["O", 0.8762, 0.1143, 0.8682], ["Zn", 0.8889, 0.682, 0.0036], ["O", 0.6822, 0.9032, 0.9111], ["O", 0.171, 0.5668, 0.5216], ["Sc", 0.2471, 0.7169, 0.4329], ["Sc", 0.5181, 0.5946, 0.6789], ["Sc", 0.833, 0.7697, 0.5976], ["O", 0.8298, 0.6073, 0.8462], ["Sc", 0.1547, 0.1396, 0.0302], ["O", 0.4412, 0.6868, 0.0688], ["O", 0.2848, 0.2659, 0.0186], ["Sc", 0.1458, 0.1882, 0.466], ["Sc", 0.1121, 0.831, 0.9652], ["O", 0.7347, 0.9233, 0.6713], ["Sc", 0.9044, 0.7868, 0.2974], ["Sc", 0.1709, 0.9266, 0.2652], ["O", 0.1712, 0.0074, 0.9008], ["O", 0.5335, 0.9085, 0.1161], ["Sc", 0.3455, 0.2007, 0.2453], ["Sc", 0.3122, 0.9194, 0.7542], ["Sc", 0.5991, 0.7607, 0.0132], ["O", 0.4588, 0.9657, 0.8479], ["O", 0.4039, 0.3838, 0.3028], ["O", 0.0634, 0.6621, 0.9993], ["Sc", 0.1506, 0.672, 0.6883], ["O", 0.3004, 0.6052, 0.2969], ["O", 0.093, 0.7515, 0.34], ["O", 0.5343, 0.0913, 0.5625], ["Sc", 0.7113, 0.491, 0.9233], ["O", 0.3361, 0.8595, 0.3437], ["O", 0.6035, 0.5862, 0.2856], ["O", 0.9116, 0.6436, 0.1911], ["Sc", 0.6363, 0.0074, 0.2456], ["O", 0.5951, 0.4627, 0.7858], ["Sc", 0.0156, 0.3386, 0.245], ["O", 0.7775, 0.8979, 0.2163], ["O", 0.4595, 0.278, 0.7311], ["Sc", 0.79, 0.2979, 0.4388], ["O", 0.1822, 0.2837, 0.307], ["O", 0.8243, 0.3582, 0.8174], ["O", 0.5212, 0.4173, 0.0565], ["Sc", 0.6984, 0.0364, 0.5307], ["Sc", 0.4277, 0.9618, 0.4731], ["Sc", 0.9059, 0.2739, 0.9807], ["Sc", 0.6301, 0.2724, 0.123], ["O", 0.9315, 0.3926, 0.5857], ["O", 0.7503, 0.1141, 0.3697], ["O", 0.1915, 0.8231, 0.5876], ["Sc", 0.6382, 0.3009, 0.7108], ["O", 0.0278, 0.3901, 0.0666], ["Sc", 0.4366, 0.3229, 0.9175], ["Sc", 0.6158, 0.71, 0.4302], ["O", 0.2408, 0.0663, 0.1706], ["O", 0.2333, 0.7683, 0.8407], ["O", 0.6714, 0.3509, 0.2897], ["Zn", 0.3828, 0.8276, 0.1647], ["O", 0.5099, 0.1457, 0.1926], ["O", 0.334, 0.6129, 0.6993], ["O", 0.7783, 0.3834, 0.0678], ["O", 0.9636, 0.6396, 0.6161], ["Sc", 0.1277, 0.6307, 0.1726], ["Sc", 0.0544, 0.9418, 0.5766], ["O", 0.2721, 0.0735, 0.6591], ["O", 0.642, 0.3702, 0.5389], ["O", 0.3266, 0.4509, 0.8556], ["O", 0.9257, 0.8686, 0.9722], ["O", 0.8945, 0.9143, 0.4732], ["Sc", 0.5697, 0.0395, 0.9766], ["O", 0.9683, 0.2215, 0.3928], ["Sc", 0.98, 0.535, 0.4597], ["Sc", 0.577, 0.857, 0.7445], ["O", 0.7706, 0.1866, 0.6164], ["O", 0.9671, 0.8585, 0.7145], ["Sc", 0.3474, 0.6335, 0.9022], ["O", 0.6526, 0.7131, 0.6207], ["O", 0.9774, 0.1594, 0.1154], ["O", 0.039, 0.1222, 0.6276], ["Zn", 0.1484, 0.1321, 0.7719], ["Sc", 0.8703, 0.9999, 0.0851], ["O", 0.1045, 0.0212, 0.4128], ["O", 0.4904, 0.5865, 0.4951], ["Sc", 0.5522, 0.441, 0.3957], ["O", 0.3367, 0.1259, 0.4178], ["Sc", 0.2472, 0.4455, 0.3879], ["O", 0.8748, 0.4356, 0.3408], ["O", 0.9964, 0.9409, 0.2128], ["O", 0.5856, 0.215, 0.9313], ["O", 0.8038, 0.6884, 0.4261], ["O", 0.7201, 0.1026, 0.0984], ["Sc", 0.8473, 0.9458, 0.8201], ["Sc", 0.3883, 0.1963, 0.5927], ["Sc", 0.9175, 0.232, 0.7073], ["Sc", 0.7627, 0.5196, 0.2115], ["O", 0.2102, 0.8099, 0.1206], ["Sc", 0.9266, 0.0525, 0.3461], ["O", 0.7097, 0.6279, 0.0532], ["Zn", 0.2604, 0.4471, 0.683], ["O", 0.0901, 0.4942, 0.3069], ["O", 0.1066, 0.5096, 0.7844], ["O", 0.0737, 0.2595, 0.8664], ["Sc", 0.166, 0.4171, 0.9492], ["Sc", 0.9308, 0.5047, 0.7406], ["O", 0.2594, 0.5362, 0.0637], ["Sc", 0.4158, 0.531, 0.1652], ["O", 0.5214, 0.7048, 0.8433], ["O", 0.4338, 0.8606, 0.626]]}, "run_times": ["r²SCAN and HSE06 on the channel's crystal in our DFT code (4 atoms): 11 s on 16 vCPUs (Intel Xeon).", "melt and quench of the insulator on the channel with PET-MAD, 10 runs (292 atoms): 630 to 2,681 s each on 16 vCPUs (AMD EPYC, Intel Xeon).", "r²SCAN relaxation of the stack in our DFT code, 10 runs (382 atoms): 422 to 757 s each on 16 vCPUs (AMD EPYC, Intel Xeon).", "melt, quench and vibrations of the glass with PET-MAD, on its energy's gradient, 6 runs (108 atoms): 2,782 to 4,669 s each on 4 vCPUs (AMD EPYC).", "r²SCAN relaxation of the glass in our DFT code, 6 runs (108 atoms): 130 to 294 s each on 16 vCPUs (AMD EPYC, Intel Xeon).", "levels of the glass in our DFT code, once with HSE06 and twice with dielectric-dependent PBE0, 6 runs (108 atoms): 276 to 999 s each on 16 vCPUs (AMD EPYC, Intel Xeon)."]}